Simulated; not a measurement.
{"formula": "C6H12N2O5S", "space_group": "P-1", "property": "band gap", "method": {"name": "HSE06, without phonons or spin–orbit coupling, but for the values that name the coupling", "program": "dft", "known_error": "In our tests on crystals of molecules or rare-gas atoms, HSE06's gap was 2 to 4.6 eV narrower than our G₀W₀'s and 3.8 narrower than one measured band gap, though 0.3 above one edge of absorption."}, "notes": ["Coordinates of k are in the reciprocal axes of the conventional cell."], "values": {"band_gap_eV": 4.43, "gap_type": "direct", "valence_top_at": "zone-boundary point k = (0, 0.5, 0)", "conduction_bottom_at": "zone-boundary point k = (0, 0.5, 0)", "least_direct_gap_eV": 4.43, "band_gap_with_spin_orbit_eV": 4.43}, "structure": {"cell": {"a": 5.215, "b": 6.805, "c": 12.315, "alpha": 80.31, "beta": 83.02, "gamma": 86.24}, "sites": [["C", "2i", 0.056, 0.2565, 0.2662], ["C", "2i", 0.0764, 0.2736, 0.3843], ["C", "2i", 0.0788, 0.2187, 0.0453], ["C", "2i", 0.1314, 0.6801, 0.9046], ["C", "2i", 0.1435, 0.6607, 0.7939], ["C", "2i", 0.2707, 0.1367, 0.1088], ["H", "2i", 0.0924, 0.2033, 0.9586], ["H", "2i", 0.1669, 0.4135, 0.3867], ["H", "2i", 0.1487, 0.7447, 0.4659], ["H", "2i", 0.1677, 0.6849, 0.2032], ["H", "2i", 0.199, 0.1507, 0.4214], ["H", "2i", 0.284, 0.6155, 0.9538], ["H", "2i", 0.2832, 0.844, 0.562], ["H", "2i", 0.2843, 0.5922, 0.569], ["H", "2i", 0.3042, 0.5793, 0.7547], ["H", "2i", 0.3942, 0.0873, 0.2643], ["H", "2i", 0.44, 0.0518, 0.08], ["H", "2i", 0.4539, 0.703, 0.1675], ["O", "2i", 0.0147, 0.2185, 0.6522], ["O", "2i", 0.3032, 0.1641, 0.7944], ["O", "2i", 0.3024, 0.6437, 0.1489], ["O", "2i", 0.4285, 0.3764, 0.6186], ["O", "2i", 0.4192, 0.0199, 0.628], ["N", "2i", 0.1787, 0.7271, 0.5488], ["N", "2i", 0.2534, 0.1568, 0.2159], ["S", "2i", 0.2896, 0.1967, 0.6735]], "relaxed_in": "r²SCAN+rVV10", "starting_structure": "a measured one from the Crystallography Open Database"}, "ground_state": {"method": "r²SCAN+rVV10", "program": "dft", "energy_above_hull_meV_per_atom": 134, "band_gap_eV": 3.24, "magnetic_order": "none"}, "notes_on_the_results": {"notes": ["Spin–orbit coupling doesn't change the gap in r²SCAN on this structure, and so is taken not to change HSE06's."]}, "run_times": {"this_property": ["HSE06 single point with band energies (52 atoms, 18 k-points, bands at 7 k-points): 31 s on 16 vCPUs (AMD EPYC).", "r²SCAN single point, 2 runs (52 atoms): 7 s (24 k-points) and 10 s (105 k-points) on 16 vCPUs (AMD EPYC).", "r²SCAN single point with band energies, 2 runs (52 atoms, 24 k-points): 11 s (bands at 24 k-points) and 20 s (bands at 113 k-points) on 16 vCPUs (AMD EPYC).", "r²SCAN+SOC single point with band energies (52 atoms, 24 k-points, with a search for the band edges over many further k-points): 23 s on 16 vCPUs (AMD EPYC).", "Together these used 27 vCPU-minutes.", "Of these, the runs added for a study of the band edges with spin–orbit coupling (methods run: r²SCAN, r²SCAN+SOC) used 19 vCPU-minutes.", "A calculation may also rest on runs that weren't added for it."]}}